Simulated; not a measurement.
{"formula": "MgNi6Sb", "space_group": "Pmm2", "property": "magnetic ground state among collinear orders", "method": {"name": "r²SCAN", "program": "dft", "known_error": "On metals of V to Ni other than oxides and halides in our tests, it told rightly whether a magnet has a net moment or is an antiferromagnet in 82 of 96, made strong magnets' net moments 14% too large on average, and gave moments to 13 of 22 that have no magnetic order. Its competing phases and elements may have used any of our builds. Put on one zero, their energies agreed within 0.13 meV per atom in nine of ten, but about one magnetic run in fifty ended in another state."}, "notes": ["The moments are spins alone, and a site's is that within a sphere whose radius is about 0.4 of its atom's shortest bond.", "A label such as Ni1 counts that element's sites, in the structure's order.", "The values with spin–orbit coupling rest on a further run, with no atom moved and the spins started along c. All the others leave it out.", "Plain r²SCAN's moments in the antiferromagnetic metals that we tested were about right where the measured ones are large, but 1 to 2 μB too high where those are about 2 μB or less. Plain r²SCAN also gives moments, small or large, to many metals that have no magnetic order."], "caution": "Some of these results are doubtful; see the notes after them.", "structure": {"cell": {"a": 4.154, "b": 5.199, "c": 4.51}, "sites": [["Mg", "1a", 0, 0, 0], ["Ni", "1b", 0, 0.5, 0.0301], ["Ni", "1c", 0.5, 0, 0.6349], ["Ni", "2g", 0, 0.2445, 0.4972], ["Ni", "2h", 0.5, 0.2544, 0.1738], ["Sb", "1d", 0.5, 0.5, 0.6771]], "relaxed_in": "r²SCAN", "starting_structure": "a calculated one, made by putting other elements into a structure from the Materials Project or the Crystallography Open Database and relaxing it with the learned potential PET-OMat"}, "values": {"magnetic_order": "antiferromagnetic", "kind_of_order_is_decided_in_this_method": false, "net_moment_μB_per_formula_unit": 0.0, "site_moments_μB": {"Ni1": [0.3, -0.3], "Ni2": [0.31, -0.31], "Ni3": [0.28, -0.28], "Ni4": [0.24, -0.24]}, "with_spin_orbit": {"sizes_of_spin_moments_μB": {"Ni": 0.24}}, "without_it_on_the_same_k_points": {"sizes_of_spin_moments_μB": {"Ni": 0.25}}, "list_of_orders": [{"order": "the ground state's order (spins opposed in all of the Ni1–Ni3 pairs at 2.71 Å)", "energy_meV_per_magnetic_atom": -1.9}, {"order": "no moments", "energy_meV_per_magnetic_atom": 0}]}, "ground_state": {"method": "r²SCAN", "program": "dft", "energy_above_hull_meV_per_atom": 96}, "notes_on_the_results": {"notes": ["By their coarse meshes of k-points, the list's energies can be several meV off.", "The magnetic order is undecided, since the lowest states are too close to rank with confidence. The values are for one of them. Spins are parallel out to 2.66 Å, and opposed in all of the Ni1–Ni3 pairs at 2.75 Å and in all of the Ni2–Ni4 pairs at 2.77 Å. Only some starts reach its moments, and DFT often gives such a metal moments that the real one lacks, so this one's may not be real.", "This is the lowest state found from 19 collinear starts. The list's distances and energies, per Ni, are from rougher runs with fewer k-points, on the structure relaxed from parallel spins. With the two compared states relaxed and with the full k-points, this state lies 2.4 meV per Ni below the state without moments."]}}